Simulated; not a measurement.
{"material": "amorphous Ta₆₀La₂₄Al₁₆ oxide", "nominal_atomic_percent": {"Al": 5.16, "La": 7.74, "O": 67.74, "Ta": 19.35}, "how_its_cells_were_made": "The learned potential PET-MAD-S 1.6 cooled 6 melts of about 99 atoms (starting temperature 3900 to 4400 K) at 85 to 97 K/ps, with its pressure corrected to DFT's, to 45% of their starting temperature, and then to 300 K in a few ps. VASP, in r²SCAN+rVV10 without spin, then relaxed each glass's atoms and volume at 0 K. Springs kept the hot anions from pairing. So fast a quench leaves more disorder than a real glass has, and the composition may really crystallise or unmix.", "cell": "Number 1 of 6. One cell's values scatter about the glass's.", "atoms_in_the_cell": {"Al": 5, "La": 8, "O": 67, "Ta": 19}, "structure": {"method": "A learned potential's quench, last relaxed in r²SCAN+rVV10 by our DFT code.", "cubic_cell_side_angstrom": 10.979, "positions_angstrom": {"Al": [[9.96, 5.15, 2.25], [6.13, 3.63, 6.67], [0.18, 8.22, 2.42], [3.89, 5.51, 7.33], [10.09, 4.15, 4.94]], "La": [[5.08, 0.23, 7.24], [6.77, 4.78, 0.77], [4.6, 0.73, 0.76], [8.99, 10.98, 1.52], [6.99, 5.92, 4.52], [1.37, 2.59, 2.21], [9.72, 10.19, 8.55], [3.22, 6.15, 2.58]], "O": [[6.05, 1.9, 2.95], [2.66, 0.64, 2.25], [7.69, 10.44, 7.47], [1.01, 8.79, 8.82], [2.76, 4.0, 3.88], [2.59, 2.39, 10.31], [6.79, 7.65, 1.33], [10.05, 5.0, 7.85], [5.97, 9.35, 6.0], [7.99, 8.01, 5.23], [2.53, 5.18, 6.16], [9.36, 8.39, 1.86], [8.52, 9.39, 10.45], [0.49, 9.56, 1.14], [3.97, 4.86, 9.04], [7.65, 6.39, 10.08], [8.27, 5.47, 2.43], [0.53, 4.13, 5.88], [7.75, 2.47, 0.45], [2.04, 4.7, 0.89], [0.11, 0.93, 7.37], [8.72, 1.2, 9.6], [9.78, 9.52, 6.21], [8.84, 7.33, 7.65], [1.1, 5.14, 9.42], [6.34, 3.45, 4.91], [3.77, 9.01, 7.34], [5.83, 0.58, 9.61], [10.91, 2.75, 9.31], [5.28, 7.72, 3.8], [5.4, 3.08, 10.5], [10.18, 4.5, 0.57], [6.63, 10.44, 1.16], [0.4, 7.02, 6.75], [2.93, 0.91, 7.82], [1.26, 9.86, 6.28], [0.24, 6.42, 2.0], [1.24, 1.82, 5.1], [3.91, 2.94, 1.75], [4.4, 3.86, 6.69], [2.53, 6.62, 7.97], [1.92, 7.46, 0.04], [0.76, 10.56, 3.8], [3.93, 2.07, 4.97], [4.35, 9.67, 2.22], [3.7, 10.05, 4.77], [3.26, 10.07, 10.65], [4.51, 5.46, 0.66], [7.11, 5.05, 7.08], [8.7, 1.77, 2.85], [9.19, 0.5, 5.03], [9.37, 5.77, 5.08], [10.51, 1.75, 0.88], [10.69, 8.03, 4.13], [1.88, 3.29, 7.67], [8.15, 3.92, 9.5], [0.81, 0.14, 9.86], [10.66, 3.97, 3.29], [8.78, 3.13, 5.35], [6.53, 2.34, 7.75], [5.01, 6.58, 6.37], [6.71, 0.69, 5.39], [10.15, 7.03, 10.54], [7.4, 9.86, 3.57], [2.68, 7.7, 5.4], [5.28, 4.92, 3.14], [2.04, 8.3, 2.76]], "Ta": [[0.75, 6.01, 0.02], [7.84, 10.0, 5.66], [4.51, 8.22, 5.54], [7.7, 1.95, 4.36], [8.37, 5.67, 8.36], [0.14, 0.27, 5.55], [3.7, 4.05, 10.64], [8.51, 7.79, 0.29], [6.15, 9.13, 2.39], [9.64, 2.85, 10.6], [1.54, 1.64, 8.79], [2.53, 3.24, 5.74], [2.59, 10.05, 3.3], [4.72, 3.1, 3.51], [6.97, 2.03, 9.59], [9.83, 7.55, 5.66], [1.58, 9.43, 10.56], [2.01, 8.35, 7.16], [0.99, 5.23, 7.47]]}}, "density": {"method": "The volume that VASP's r²SCAN+rVV10 gave after the learned potential's quench.", "known_error": "It was 4% from the measured density (root mean square) in 45 oxide glasses and dense films.", "g_per_cm3": 7.22}, "thermal_conductivity": {"method": "Calculated by the harmonic theory of Allen and Feldman, in r²SCAN+rVV10 without spin, by our plane-wave PAW DFT code. That relaxed the cell's atoms again at its volume, to 0.003 eV/Å, and found its force constants by perturbation theory, at 500 eV and Γ. They were interpolated to 4×4×4 wavevectors, with the long-ranged forces of the Born charges. A mode's diffusivity sums its couplings to the others by the heat flux, and we gave that sum's delta function a Gaussian's standard deviation of 1.1 meV, which is four spacings of the lower half of the modes. The modes have Bose–Einstein statistics, and the structure is frozen at every temperature. Anharmonicity, the long free paths of sound waves, any electrons' heat and a film's interfaces are left out.", "known_error": "It usually reads low, and it failed its check on films. For about 55 bulk oxide glasses at room temperature, it gave a median 0.8 of the measured value, and 0.65 to 1.1 for eight in ten. About a quarter of those were measured as diffusivities, which we multiplied by our own heat capacities. For 19 oxide and nitride films the median was 0.8 too, but that range was 0.5 to 1.6, and it predicted the changes between one laboratory's films no better than assuming none. In–Zn and In–Ga–Zn oxides read 0.45 to 0.75, and no oxide of Hf or Zr could be checked. Other temperatures are nearly unchecked, and the cold values can be much lower still, as Si₃N₄'s was at 100 K.", "at_300_k_w_per_m_k": 0.752, "along_x_y_and_z_at_300_k_w_per_m_k": [0.785, 0.743, 0.727], "by_temperature_w_per_m_k": {"100 K": 0.374, "150 K": 0.515, "200 K": 0.619, "250 K": 0.696, "300 K": 0.752, "400 K": 0.823, "500 K": 0.864, "600 K": 0.889}}, "dielectric_response": {"method": "Perturbation theory in r²SCAN+rVV10 by our DFT code, on a shifted 2×2×2 mesh, with the ions' part from the harmonic modes at Γ. One soft mode can dominate that part in a cell.", "known_error": "These weren't themselves checked against measurements. In 356 oxide cells both constants were a median 2% above those of a method in VASP, whose static constant erred by about 25% against measured oxides. That one was 1.6 to 1.8 times too high for five of nine films with much La or Zr, and only 0.4 to 0.6 of the four highest measured constants, those of Nb₂O₅, SrTa₂O₆, LaLuO₃ and a bismuth borate.", "electronic_dielectric_constant": 4.21, "static_dielectric_constant": 21.1, "mean_born_charges_e": {"Al": 3.18, "La": 4.39, "O": -2.42, "Ta": 5.86}}, "run_times": ["r²SCAN+rVV10 relaxation, perturbation theory with a field and Allen–Feldman sums in our DFT code (99 atoms): 560 s on 16 vCPUs (AMD EPYC)."]}